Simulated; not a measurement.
{"formula": "LaAl", "space_group": "Cmcm", "property": "electron–phonon coupling and superconductivity", "method": {"name": "Harmonic phonons and their coupling to the electrons by linear response in r²SCAN, without spin–orbit coupling, and then the isotropic Eliashberg equations, with an assumed μ* of 0.13, the conventional value (arXiv:cond-mat/9604124), which we take at the phonons' root mean square energy", "program": "dft", "known_error": "In our tests on 39 superconductors it gave 0.3 to 5.5 times the measured transition temperature, and typically 1.3 times, on 20 its λ was typically 1.5 times the value inferred from experiment, and a few metals that hardly superconduct, or don't, got transitions of up to 12 K."}, "notes": ["The mesh of phonons stands for a supercell 11 Å wide. The electrons' smearing of 0.4 eV, with which the phonons were calculated, can hide a weak charge-density wave. For the sums over the Fermi surface, the phonons and their coupling were interpolated onto a much denser mesh.", "A transition temperature of zero means that none was found down to 0.1 K."], "caution": "Some of these results are doubtful; see the notes after them.", "values": {"electron_phonon_coupling_lambda": 0.25, "lambda_by_the_element_that_moves": {"La": 0.17, "Al": 0.08}, "three_lowest_branches_share_of_lambda_percent": 17, "most_strongly_coupled_share_of_the_zone_that_gives_half_of_lambda_percent": 39, "superconducting_temperature_K": 0.0, "superconducting_temperature_at_other_mu_star_K": {"0.10": 0, "0.16": 0}, "superconducting_temperature_anisotropic_K": 0.0, "sommerfeld_coefficient_with_phonon_enhancement_mJ_per_K2_per_mol_of_formula_units": 1.8, "states_of_both_spins_at_fermi_level_per_eV_per_atom": 0.31, "plasma_energy_eV": 2.5, "root_mean_square_fermi_speed_1e6_m_per_s": 0.45, "coupling_weighted_logarithmic_mean_phonon_energy_meV": 12, "coupling_weighted_root_mean_square_phonon_energy_meV": 16, "lambda_times_mean_square_phonon_energy_meV2": 61, "phonon_energy_below_which_half_of_lambda_lies_meV": 11, "highest_phonon_energy_meV": 40}, "structure": {"cell": {"a": 9.473, "b": 7.793, "c": 5.756}, "sites": [["La", "8g", 0.1769, 0.3374, 0.25], ["Al", "4a", 0, 0, 0], ["Al", "4c", 0, 0.6989, 0.25]], "relaxed_in": "r²SCAN", "starting_structure": "a calculated one from the Materials Project"}, "measured": ["The measured Sommerfeld coefficient is 2 mJ/K² per mole of formula units, from the low-temperature heat capacity, on a single crystal (Das and Thamizhavel, arXiv:1409.6079, 2014).", "A measured coefficient includes the enhancement of the electrons' mass by phonons and by spin fluctuations."], "ground_state": {"method": "r²SCAN", "program": "dft", "energy_above_hull_meV_per_atom": 0, "magnetic_order": "none"}, "notes_on_the_results": {"notes": ["The density of states is averaged over much less than 0.1 eV, and a mean over that range differs from it.", "With an eighth of the points on the mesh for the Fermi surface, λ comes out 9% higher. The density of states on the mesh for the Fermi surface is 5% below the converged one, so λ is probably about as much too low. The figure that is given for the states at the Fermi level is the converged one, and not the mesh's. The phonons' own mesh wasn't refined. At q = (0, 0, 0.5), q = (0.5, 0.5, 0) and q = (1, 0, 0.5) in the reciprocal axes of the cell that is given, where a distortion would double the primitive cell, the phonons are merely interpolated, so an instability there could be missed."]}, "run_times": {"this_property": ["r²SCAN single point, 2 runs (8 atoms): 3 s (48 k-points) and 23 s (420 k-points) on 4 vCPUs.", "r²SCAN relaxation (8 atoms, 180 k-points, 2 steps): 6 s on 4 vCPUs (Intel Xeon 6975P-C).", "r²SCAN DFPT electron–phonon coupling with its ground state, Boltzmann resistivity and Eliashberg equations (8 atoms, 216 k-points, 8-point q-mesh, 4,096-point fine k- and q-mesh): 67 min on 60 vCPUs (Intel Xeon).", "Together these used 67 vCPU-hours."]}}